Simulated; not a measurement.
{"formula": "Cs3RbCa2F9", "space_group": "P-3m1", "property": "magnetic ground state among collinear orders", "method": {"name": "r²SCAN", "program": "dft", "known_error": "On oxides and halides that come out as metals without a U in our tests, it told rightly whether a magnet has a net moment or is an antiferromagnet in 25 of 44, and gave moments to 32 of 38 that have no magnetic order. Its competing phases and elements may have used any of our builds. Put on one zero, their energies agreed within 0.13 meV per atom in nine of ten, but about one magnetic run in fifty ended in another state."}, "notes": ["The moments are spins alone, and a site's is that within a sphere whose radius is about 0.4 of its atom's shortest bond.", "A label such as F2 counts that element's sites, in the structure's order.", "r²SCAN can give a metal moments that are too large, or that the real one lacks, and can choose the wrong order."], "caution": "Some of these results are doubtful; see the notes after them.", "structure": {"cell": {"a": 6.618, "c": 8.286}, "sites": [["Cs", "1a", 0, 0, 0], ["Cs", "2d", "1/3", "2/3", 0.349], ["Rb", "1b", 0, 0, 0.5], ["Ca", "2d", "1/3", "2/3", 0.8591], ["F", "3e", 0.5, 0, 0], ["F", "6i", 0.1837, 0.8163, 0.6887]], "relaxed_in": "r²SCAN", "starting_structure": "a calculated one from the Alexandria database"}, "values": {"magnetic_order": "ferromagnetic", "kind_of_order_is_decided_in_this_method": false, "net_moment_μB_per_formula_unit": 1.0, "magnetisation_T": 0.037, "site_moments_μB": {"F2": 0.15}, "spin_polarisation_at_fermi_level_percent": -100, "whole_band_gap_of_the_insulating_spin_eV": 7.67, "list_of_orders": [{"order": "parallel spins", "energy_meV_per_magnetic_atom": 0}, {"order": "spins opposed in none of the F2–F2 pairs at 3.65 Å and all at 5.57 Å", "energy_meV_per_magnetic_atom": 2.6}, {"order": "spins opposed in 2/3 of the F2–F2 pairs at 3.65 Å and 2/3 at 5.57 Å (0.2 μB on only 1/3 of the F)", "energy_meV_per_magnetic_atom": 4.3}, {"order": "no moments", "energy_meV_per_magnetic_atom": 15.6}]}, "ground_state": {"method": "r²SCAN", "program": "dft", "energy_above_hull_meV_per_atom": 75}, "notes_on_the_results": {"notes": ["By their coarse meshes of k-points, the list's energies can be several meV off.", "The polarisation is averaged over about 0.1 eV, and is negative since it favours the minority spin.", "The magnetic order is undecided, since the lowest states are too close to rank with confidence. One of them has opposed spins and no net moment, and the values are for another.", "This is the lowest state found from 13 collinear starts. The list's distances and energies, per magnetic atom, are from rougher runs with fewer k-points, on the structure relaxed from parallel spins. With the full k-points, and relaxed only where that promised a gain, the best other state lies 2.6 meV per magnetic atom higher. The atoms that count as magnetic here are 2/3 of the F.", "The ground state's Fermi level lies less than 0.1 eV below a gap of about 7.3 eV, with 1 hole between them for every 15 atoms. It is a half-metal, with its gap in the majority spin. The crystal's carriers and moments are those of holes in its anions' p bands. A functional without exact exchange spreads such holes too far, and so can a hybrid on the same symmetric structure. A real crystal would probably trap them, on single anions or in bonds between two, and not be a magnetic metal."]}}